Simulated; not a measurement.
{"formula": "FrSeO2Cl", "space_group": "P2_1/m", "property": "relaxed structure and formation energy", "method": {"name": "r²SCAN+rVV10", "program": "dft", "known_error": "On compounds with a large volume per atom in our tests, it missed measured formation enthalpies by 0.06 eV per atom and volumes by 1.7% on average."}, "notes": ["The values with spin–orbit coupling rest on a further run, with no atom moved. All the others leave it out.", "The hull is built from a list of measured and predicted phases of these elements, in the same method. Most of those were relaxed by a learned potential and then loosely by DFT, which in a few left the potential's cell as it was.", "Our list of phases has no other structure of this formula, so none was compared.", "Nearly all the compounds of Fr from which the hull is built are copies of like elements' compounds, so a missing competing phase is likelier than usual.", "Francium has no stable isotope, so this crystal is radioactive.", "The gap in r²SCAN+rVV10 is typically 20 to 30% too narrow, by our tests."], "structure": {"cell": {"a": 5.285, "b": 6.271, "c": 8.009, "beta": 96.09}, "sites": [["Fr", "2e", 0.2264, 0.25, 0.3151], ["Se", "2e", 0.2906, 0.25, 0.8122], ["Cl", "2e", 0.7661, 0.25, 0.9135], ["O", "4f", 0.2741, 0.0403, 0.6899]], "relaxed_in": "r²SCAN+rVV10", "before_relaxation": {"source": "a guess, made by putting other elements into another crystal's structure, with its cell estimated from like compounds, by learned potentials and a fit to DFT's volumes", "space_group": "P2_1/m", "cell": {"a": 5.469, "b": 6.415, "c": 8.367, "beta": 104.01}, "sites": [["Fr", "2e", 0.188, 0.25, 0.3228], ["Se", "2e", 0.3585, 0.25, 0.8131], ["Cl", "2e", 0.8301, 0.25, 0.8951], ["O", "4f", 0.3114, 0.0414, 0.6918]]}}, "values": {"formation_energy_eV_per_atom": -1.339, "energy_above_hull_meV_per_atom": 20, "band_gap_eV": 2.37, "gap_is_direct": false, "least_direct_gap_eV": 2.42, "density_g_per_cm3": 4.65, "volume_Å3_per_atom": 26.39, "magnetic_order": "none", "formation_energy_with_spin_orbit_eV_per_atom": -1.337, "band_gap_with_spin_orbit_eV": 2.36, "least_direct_gap_with_spin_orbit_eV": 2.41, "dimensions_of_bonding": 3, "is_polar": false, "nearest_neighbours_Å": {"Se–O": 1.64, "Se–Cl": 2.56, "Fr–O": 3.21}, "neighbours": {"Fr": "6 O (4 at 3.21 and 2 at 3.26 Å), 3 Cl (2 at 3.63 and 1 at 3.82 Å) and 2 Se at 3.96 and 4.08 Å [4 more Se at 4.21 to 4.24 Å]", "Se": "2 O at 1.64 Å (107° apart), 2 Cl at 2.56 and 2.97 Å and 2 Fr at 3.96 and 4.08 Å", "Cl": "2 Se at 2.56 and 2.97 Å (146° apart) and 3 Fr (2 at 3.63 and 1 at 3.82 Å)", "O": "1 Se at 1.64 Å and 3 Fr (2 at 3.21 and 1 at 3.26 Å)"}, "lowest_mixture_of_other_formulas": [{"formula": "SeO2", "space_group": "P4_2/mbc", "share_of_atoms": 0.6, "formation_energy_eV_per_atom": -0.753, "structure_is_from": "the Materials Project"}, {"formula": "FrCl", "space_group": "Pm-3m", "share_of_atoms": 0.4, "formation_energy_eV_per_atom": -2.266, "structure_is_by_analogy": true}], "energy_above_that_mixture_meV_per_atom": 20}, "notes_on_the_results": {"notes": ["DFT reaches this structure both by itself and after a learned potential has taken the relaxation's first steps. No distortion of lower symmetry was looked for, except any that an order of spins or orbitals brings, so the crystal may be unstable against one.", "Through its 2 Cl and 2 O, Se shares corners with 2 Se (Se–Cl–Se 146°). That count leaves out Fr.", "The formation energy is relative to bcc Fr (a calculated form, as the solid has never been made), trigonal Se, Cl₂ molecules and O₂ molecules.", "No moments survive from a start with parallel spins.", "The band gap is indirect, from a point near k = (0.5, 0.25, −0.5) to the zone-boundary point k = (0.5, 0, 0). The least direct gap lies at the zone-boundary point k = (0.5, 0, −0.5). Here k is in the reciprocal axes of the conventional cell."]}, "run_times": {"relaxation_and_ground_state": ["The learned potential PET-MAD, first guess at the structure, which DFT may not use (10 atoms): 18 s on 4 vCPUs (AMD EPYC).", "r²SCAN+rVV10 single point, 4 runs (10 atoms): from 11 s (24 k-points) to 65 s (36 k-points, spin-polarised) on 4 vCPUs, summing to 3.0 min.", "r²SCAN+rVV10 relaxation (10 atoms, 36 k-points, 14 steps): 85 s on 16 vCPUs (Intel Xeon).", "r²SCAN+rVV10 relaxation, 2 runs (10 atoms, 24 k-points): 23 s (2 steps) and 2.1 min (13 steps) on 4 vCPUs (AMD EPYC).", "r²SCAN+rVV10 single point with band energies (10 atoms, 36 k-points, bands at 68 k-points): 13 s on 16 vCPUs (Intel Xeon).", "r²SCAN+rVV10 single point with band energies (10 atoms, 36 k-points, bands at 19 k-points): 26 s on 4 vCPUs (Intel Xeon).", "r²SCAN+rVV10+SOC single point with band energies (10 atoms, 24 k-points, bands at 12 k-points): 46 s on 16 vCPUs (Intel Xeon).", "Together these used 63 vCPU-minutes."]}}